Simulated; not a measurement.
{"material": "amorphous SiO₂/largely crystalline HfO₂ with an oxide layer of 75% Ti and 25% In", "family": "dipole layers between amorphous silica and largely crystalline hafnia", "design": {"dopant": "In", "codopant": "Ti", "share": 75}, "added_cations_1e14_per_cm2": {"In": 1.81, "Ti": 5.44}, "method": "Learned potentials made this structure. NEP89 quenched the two films, and PET-MAD relaxed them, and then, with every mass set to 25 u, melted the middle of the stack at 5000 K, held it at 3200 K for 4.5 ps, cooled it to 1400 K in 9 ps and then to 100 K, and relaxed it. r²SCAN at 500 eV (PAW, Γ point, dipole correction) then relaxed it for up to 12 steps, towards 0.12 eV/Å. Atoms tagged 0 stayed where the potentials put them, and those tagged 2 moved as one body. The undoped stacks' and crystalline oxides' values were calculated beforehand in the DFT code, with the same PAW files. A threshold shift is the vacuum step of a blank, which is the same stack with a layer of HfO₂, less this stack's.", "check_against_measurements": "This method missed its check: for six elements, differences between mean shifts were 0.32 V off, where 0.25 was allowed and predicting no change gives 0.44. That supports a large change's direction, and not its size. The other quantities are unchecked. No measured shift was compared for In. Measured with Ti alone, in other stacks: about +0.25 V for 1 nm of its oxide (Maeng et al., Applied Physics Letters 96, 082905, 2010).", "limits": "There is no silicon channel, gate metal or fixed charge, and the layer was put at the interface by hand. The potentials have no explicit long-range electrostatics. PET-MAD's energies favour large dipoles more than r²SCAN's do, so it probably exaggerates differences between layers. The slab's free faces can set its gap. The melt's height is fixed by an assumed volume for each oxide, which the added thickness mostly repeats.", "note": "This is one small glass. Its step scatters from glass to glass by 0.6 to 1.2 V, depending on the layer, so only the mean of many is a prediction. A state's shares are as the DFT code divides it among the atoms, and another division would give other shares.", "zero_of_the_shifts": "The blank only adds HfO₂ to HfO₂, which should shift nothing, yet its vacuum step lies 0.26 ± 0.05 V from that of the stack with no layer, for an unknown cause. So the zero of these shifts is unsure by about that much, and those from the blank were mostly more negative than the measured ones. This layer's mean shift is negative from the blank and positive from the stack with no layer, so the calculation doesn't show which way it moves a threshold.", "threshold_shift_of_all_cells_V": {"mean": -0.133, "standard_error": 0.06, "cells": 127, "mean_from_the_stack_with_no_layer": 0.128}, "r2SCAN": {"vacuum_step_hafnia_less_silica_eV": -0.912, "slab_gap_eV": 3.286, "highest_filled_state_shares": {"O": 0.95, "Si": 0.0, "Hf": 0.05, "In": 0.0, "Ti": 0.0}, "lowest_empty_state_shares": {"O": 0.4, "Si": 0.03, "Hf": 0.04, "In": 0.35, "Ti": 0.18}, "threshold_shift_V": -0.095, "largest_force_left_eV_per_angstrom": 0.099, "dopants": {"In": {"effective_coordination_number": 3.84, "oxygen_bond_angstrom": 2.072, "share_of_its_oxygens_on_Si": 0.25, "share_of_its_oxygens_on_Hf": 0.75}, "Ti": {"effective_coordination_number": 4.24, "oxygen_bond_angstrom": 1.87, "share_of_its_oxygens_on_Si": 0.2, "share_of_its_oxygens_on_Hf": 0.8}}, "Si_O_Si_bridges": 44, "oxygens_on_one_Si": 8, "O_O_bonds": 0}, "structure_from_the_learned_potentials": {"cell_angstrom": [10.5, 10.5, 29.0], "elements": "O Si O Si O O O O O O Si O Si O O O O Si O Si O O O Si O O Si O O O O Si Si Si O O Si O Si O O O O O O O Si Si Si O Si O Si Si O Si O O O O Si O Si Si O O O O O O Si O O Hf O O Hf Hf Hf Hf O Hf O O Hf O Hf Hf Hf Hf O Hf O O O Hf O O Hf Hf O O O O O O O O O O O Hf Hf O O O O O Hf O Hf Hf O Hf Hf O O O Hf O O O O O O O Hf O O O O O O O In O O O O O Ti O O Ti In O O O Ti Ti O Ti O O O Ti O", "tags": "01110011101001001010010001100110000011100011000111010000011110111111101121121222211212222111122112211222212212121121222121121112222112111112121111111111111111111111111", "positions_angstrom": [[3.092, 1.121, 7.689], [0.972, 9.263, 10.728], [5.303, 5.945, 9.933], [6.453, 10.219, 10.661], [2.183, 6.984, 5.898], [3.866, 6.94, 7.939], [1.962, 2.283, 9.621], [10.46, 8.131, 10.133], [3.818, 2.43, 11.547], [9.058, 6.115, 8.607], [3.902, 9.095, 11.891], [5.565, 9.463, 7.531], [1.804, 0.98, 8.655], [0.284, 5.661, 10.559], [3.583, 2.873, 5.875], [0.832, 9.074, 6.536], [9.601, 1.513, 10.06], [8.568, 6.41, 7.097], [1.655, 10.172, 9.577], [7.041, 9.083, 8.092], [3.903, 4.361, 8.172], [3.148, 7.205, 15.19], [1.005, 6.893, 8.21], [4.42, 4.039, 6.658], [9.868, 6.897, 6.207], [7.145, 9.967, 12.098], [4.848, 3.261, 12.524], [9.535, 0.22, 5.528], [8.294, 2.97, 8.158], [1.126, 1.652, 11.967], [4.827, 9.975, 10.819], [8.001, 0.454, 6.061], [0.483, 0.132, 6.263], [3.167, 1.306, 6.084], [6.786, 10.088, 5.323], [8.024, 4.979, 6.474], [5.43, 6.243, 11.538], [7.851, 5.125, 15.792], [7.886, 3.015, 12.271], [7.524, 7.674, 7.339], [7.779, 2.079, 5.882], [0.487, 0.898, 7.71], [7.012, 9.009, 9.687], [8.294, 0.845, 17.175], [7.997, 10.326, 7.59], [5.934, 3.531, 6.865], [3.774, 6.914, 6.294], [8.183, 2.22, 9.62], [2.22, 2.567, 11.19], [2.335, 8.789, 11.496], [7.532, 3.424, 6.806], [4.62, 7.61, 12.017], [3.947, 5.738, 9.045], [5.308, 9.598, 5.934], [4.627, 8.132, 5.582], [0.841, 7.464, 6.686], [4.285, 0.281, 5.516], [6.958, 1.126, 9.939], [4.846, 1.079, 19.149], [10.371, 10.044, 11.668], [10.118, 1.15, 11.582], [4.343, 5.45, 5.83], [10.398, 6.681, 9.378], [8.904, 4.449, 14.725], [7.98, 3.426, 10.705], [1.852, 4.013, 11.738], [6.966, 6.493, 11.948], [2.812, 5.894, 10.22], [9.497, 3.074, 15.273], [1.712, 0.873, 5.452], [1.694, 5.558, 11.378], [3.41, 1.319, 15.77], [3.694, 3.036, 21.67], [6.278, 7.976, 18.483], [2.743, 3.186, 17.854], [8.894, 8.282, 23.625], [9.121, 6.85, 16.244], [10.191, 3.031, 23.253], [2.28, 8.283, 22.152], [4.943, 3.031, 23.254], [6.414, 10.031, 21.862], [3.744, 3.374, 15.985], [7.973, 3.297, 18.054], [8.943, 6.53, 21.667], [8.811, 9.776, 19.09], [8.894, 1.284, 23.624], [10.191, 6.53, 23.252], [10.192, 10.03, 23.254], [7.528, 1.281, 22.149], [1.182, 4.649, 18.48], [2.418, 8.272, 20.055], [3.848, 2.888, 19.587], [4.873, 4.866, 12.286], [8.943, 10.03, 21.667], [3.645, 8.284, 23.628], [6.474, 4.684, 17.501], [5.683, 2.805, 16.697], [3.644, 4.788, 23.629], [2.278, 4.784, 22.153], [3.665, 6.728, 19.588], [10.417, 0.375, 19.289], [0.835, 4.782, 23.675], [3.644, 1.284, 23.627], [8.894, 4.783, 23.625], [1.166, 6.533, 21.864], [6.669, 9.955, 18.145], [8.944, 3.032, 21.666], [6.088, 8.28, 23.673], [4.83, 5.156, 16.221], [6.416, 3.031, 21.864], [10.175, 5.794, 17.722], [4.942, 10.03, 23.254], [3.717, 9.868, 19.488], [7.916, 4.758, 20.069], [6.087, 1.281, 23.675], [8.768, 8.703, 17.252], [1.165, 3.032, 21.866], [1.166, 10.033, 21.865], [7.529, 4.781, 22.149], [7.88, 1.452, 19.886], [2.278, 1.283, 22.153], [9.169, 6.425, 19.536], [10.231, 8.173, 19.221], [7.528, 8.282, 22.15], [6.595, 1.665, 18.214], [2.747, 4.755, 19.986], [5.258, 6.122, 18.479], [3.694, 10.033, 21.669], [4.942, 6.531, 23.253], [6.414, 6.531, 21.862], [3.694, 6.534, 21.669], [7.777, 8.187, 19.963], [10.455, 4.893, 20.042], [0.836, 8.282, 23.677], [5.614, 3.547, 19.074], [2.472, 1.308, 19.984], [7.488, 9.681, 15.947], [2.183, 4.656, 15.397], [0.636, 1.023, 16.621], [0.836, 1.281, 23.677], [2.39, 6.344, 17.982], [6.087, 4.78, 23.675], [5.06, 8.326, 20.074], [8.892, 0.11, 14.836], [1.324, 8.209, 17.81], [4.043, 8.301, 17.921], [10.024, 5.645, 14.693], [8.973, 1.811, 12.532], [5.916, 0.183, 15.198], [8.134, 8.035, 14.76], [1.579, 6.218, 14.722], [4.364, 2.812, 14.024], [0.12, 2.87, 18.627], [9.55, 1.372, 15.894], [7.541, 8.164, 12.853], [8.236, 4.222, 13.269], [6.326, 2.575, 12.475], [0.593, 7.518, 15.941], [4.435, 0.799, 14.459], [1.173, 1.169, 18.388], [2.216, 10.069, 18.103], [4.34, 7.01, 16.495], [1.692, 6.29, 12.833], [3.892, 9.987, 13.255], [5.975, 7.886, 16.35], [8.98, 3.24, 19.634], [7.725, 6.434, 17.976]]}, "structure_after_r2SCAN": {"cell_angstrom": [10.5, 10.5, 29.0], "elements": "O Si O Si O O O O O O Si O Si O O O O Si O Si O O O Si O O Si O O O O Si Si Si O O Si O Si O O O O O O O Si Si Si O Si O Si Si O Si O O O O Si O Si Si O O O O O O Si O O Hf O O Hf Hf Hf Hf O Hf O O Hf O Hf Hf Hf Hf O Hf O O O Hf O O Hf Hf O O O O O O O O O O O Hf Hf O O O O O Hf O Hf Hf O Hf Hf O O O Hf O O O O O O O Hf O O O O O O O In O O O O O Ti O O Ti In O O O Ti Ti O Ti O O O Ti O", "tags": "01110011101001001010010001100110000011100011000111010000011110111111101121121222211212222111122112211222212212121121222121121112222112111112121111111111111111111111111", "positions_angstrom": [[3.092, 1.121, 7.689], [0.994, 9.236, 10.719], [5.324, 5.929, 9.886], [6.44, 10.218, 10.626], [2.183, 6.984, 5.898], [3.866, 6.94, 7.939], [1.922, 2.306, 9.584], [10.474, 8.089, 10.157], [3.834, 2.432, 11.428], [9.058, 6.115, 8.607], [3.932, 9.041, 11.85], [5.565, 9.463, 7.531], [1.804, 0.98, 8.655], [0.285, 5.594, 10.515], [3.583, 2.873, 5.875], [0.832, 9.074, 6.536], [9.586, 1.454, 10.024], [8.568, 6.41, 7.097], [1.654, 10.169, 9.571], [7.041, 9.083, 8.092], [3.903, 4.361, 8.172], [3.169, 7.181, 15.022], [1.005, 6.893, 8.21], [4.42, 4.039, 6.658], [9.868, 6.897, 6.207], [7.14, 9.988, 12.06], [4.873, 3.228, 12.423], [9.535, 0.22, 5.528], [8.294, 2.97, 8.158], [1.137, 1.628, 11.914], [4.822, 9.944, 10.769], [8.001, 0.454, 6.061], [0.483, 0.132, 6.263], [3.167, 1.306, 6.084], [6.786, 10.088, 5.323], [8.024, 4.979, 6.474], [5.494, 6.229, 11.485], [7.883, 5.038, 15.674], [7.882, 2.965, 12.211], [7.524, 7.674, 7.339], [7.779, 2.079, 5.882], [0.487, 0.898, 7.71], [7.03, 8.996, 9.682], [8.3, 0.782, 16.948], [7.997, 10.326, 7.59], [5.934, 3.531, 6.865], [3.774, 6.914, 6.294], [8.177, 2.182, 9.588], [2.222, 2.566, 11.149], [2.362, 8.758, 11.455], [7.532, 3.424, 6.806], [4.644, 7.561, 11.968], [3.947, 5.738, 9.045], [5.308, 9.598, 5.934], [4.627, 8.132, 5.582], [0.841, 7.464, 6.686], [4.285, 0.281, 5.516], [6.928, 1.114, 9.879], [4.856, 0.983, 18.932], [10.386, 10.014, 11.658], [10.126, 1.118, 11.542], [4.343, 5.45, 5.83], [10.403, 6.654, 9.373], [8.933, 4.385, 14.604], [7.98, 3.393, 10.657], [1.876, 3.999, 11.745], [7.036, 6.508, 11.83], [2.813, 5.88, 10.205], [9.542, 2.999, 15.1], [1.712, 0.873, 5.452], [1.689, 5.532, 11.346], [3.429, 1.287, 15.663], [3.687, 2.925, 21.45], [6.3, 7.902, 18.306], [2.756, 3.11, 17.662], [8.888, 8.171, 23.404], [9.126, 6.794, 16.085], [10.184, 2.92, 23.032], [2.273, 8.172, 21.932], [4.936, 2.92, 23.034], [6.408, 9.92, 21.642], [3.764, 3.36, 15.828], [8.002, 3.195, 17.858], [8.937, 6.42, 21.446], [8.818, 9.709, 18.975], [8.887, 1.173, 23.404], [10.184, 6.42, 23.032], [10.186, 9.919, 23.033], [7.521, 1.17, 21.929], [1.196, 4.561, 18.265], [2.422, 8.174, 19.828], [3.855, 2.778, 19.384], [4.958, 4.835, 12.222], [8.936, 9.919, 21.447], [3.638, 8.173, 23.408], [6.502, 4.606, 17.355], [5.703, 2.766, 16.517], [3.638, 4.677, 23.408], [2.272, 4.674, 21.933], [3.676, 6.625, 19.378], [10.442, 0.284, 19.031], [0.829, 4.671, 23.454], [3.638, 1.174, 23.407], [8.888, 4.672, 23.405], [1.159, 6.422, 21.643], [6.702, 9.874, 17.973], [8.938, 2.921, 21.446], [6.081, 8.17, 23.452], [4.868, 5.112, 16.041], [6.41, 2.92, 21.644], [10.203, 5.754, 17.551], [4.936, 9.92, 23.033], [3.731, 9.779, 19.274], [7.9, 4.666, 19.839], [6.08, 1.17, 23.455], [8.788, 8.639, 17.1], [1.159, 2.921, 21.645], [1.159, 9.922, 21.644], [7.522, 4.67, 21.929], [7.896, 1.32, 19.67], [2.271, 1.172, 21.933], [9.173, 6.336, 19.346], [10.227, 8.096, 19.1], [7.521, 8.171, 21.929], [6.605, 1.569, 17.999], [2.736, 4.653, 19.775], [5.279, 6.052, 18.289], [3.687, 9.922, 21.449], [4.935, 6.42, 23.032], [6.408, 6.42, 21.642], [3.688, 6.423, 21.448], [7.77, 8.077, 19.782], [10.435, 4.754, 19.823], [0.83, 8.171, 23.456], [5.618, 3.449, 18.896], [2.473, 1.207, 19.762], [7.517, 9.606, 15.778], [2.179, 4.635, 15.306], [0.666, 0.908, 16.377], [0.83, 1.17, 23.456], [2.386, 6.269, 17.795], [6.08, 4.669, 23.454], [5.056, 8.231, 19.876], [8.918, 0.003, 14.629], [1.306, 8.136, 17.677], [4.076, 8.222, 17.716], [10.044, 5.579, 14.559], [8.983, 1.782, 12.484], [5.948, 0.183, 15.15], [8.183, 7.956, 14.596], [1.583, 6.209, 14.636], [4.345, 2.774, 13.9], [0.14, 2.776, 18.377], [9.57, 1.275, 15.684], [7.73, 8.175, 12.659], [8.208, 4.197, 13.174], [6.329, 2.5, 12.405], [0.603, 7.482, 15.782], [4.467, 0.76, 14.379], [1.201, 1.077, 18.136], [2.248, 9.983, 17.873], [4.395, 6.97, 16.284], [1.664, 6.32, 12.754], [3.928, 9.919, 13.214], [6.03, 7.838, 16.154], [9.016, 3.157, 19.417], [7.744, 6.369, 17.795]]}, "run_times": ["melt and quench of 2 cells with the learned potential PET-MAD, 64 runs (167 atoms): 2,274 to 6,223 s each on 4 vCPUs (AMD EPYC, Intel Xeon).", "r²SCAN relaxation, 128 runs (167 atoms): 106 to 886 s each on 16 vCPUs (AMD EPYC, Intel Xeon).", "HSE06 single point, 4 runs (167 atoms): 436 to 831 s each on 16 vCPUs (AMD EPYC, Intel Xeon)."]}